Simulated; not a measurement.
{"series": "An insertion into one of a surface atom's bonds (the etchant: CF₂; the surface: amorphous SiO₂ with 4.1 OH per nm²; the site: 1; the atom's end groups at first: F; the kind of bond: one to the solid; the earlier steps' gas: HF)", "what_changes": "the number of earlier steps on that atom", "about": "These values are gathered from the members' own records, and the series may have further members that aren't given here. A pair of members is compared in the methods that have both. The methods disagree on it if two put it in opposite orders, each by more than any stated margin, and it's otherwise too close to tell if one is within that margin. Signs are counted likewise. A percentage is null where the mean size is within the margin. Agreement between methods doesn't show that they're right.", "quantities": [{"quantity": "the barrier from the lowest earlier minimum on the surface to the saddle, in eV", "methods_and_checks": ["Plane-wave PAW DFT on slabs in VASP 6.6.1, with no zero-point terms. A learned potential proposed the structures, r²SCAN+rVV10 converged them, and any other method is a single point on those. Where 17 saddles from the same search were set against experiments, mostly for small molecules on silicon and metals, r²SCAN+rVV10's energy from the gas was off by 0.38 eV on average (70% of their mean size), and too low in 16. Against seven measured activation energies of eliminations from silanes, halodisilanes and germanes in the gas, r²SCAN+rVV10 with zero-point terms was off by 0.18 eV on average (8%), and missed our mark on the changes between like reactions (0.28 eV off, or about 100% of their mean size). On those molecules ωB97M-V (7%) and CCSD(T) (5%) met our marks. These checks, and any counts of repeated searches, are from calculations in our DFT code, another code. The quickest 26 of 28 steps that were searched afresh in both codes had the same sort of outcome, though in one a search found only a part of the path. Their r²SCAN+rVV10 barriers and other energies differed by a mean 0.018 eV (under 2%), and by at most 0.05 eV but for two reaction energies (0.13 and 0.28 eV), whose searches probably found different products. The other 2 weren't compared. RPBE has no dispersion term, so can put a state that dispersion binds, as it does a large adsorbed molecule, far too high. The methods' agreement is therefore also counted without it. A value “on a cluster” is a hybrid's on the slab, corrected to the named method on a cluster that is cut from it, and so isn't independent of that hybrid's."], "members": [{"member": "0, (*O)₃SiF, bond to *O (a back bond)", "note": "Its own record lists a doubt. It counts from an adsorbed form off the path, in which the gas lies 5.6 Å from the nearest of the surface's reacting atoms, and 0.44 eV of it in r²SCAN+rVV10 is only the rise from there to the path's start. It counts from a form of the surface 0.25 eV below the prepared one.", "r²SCAN+rVV10": 0.81, "CCSD(T) on a cluster": 1.24, "HSE06-D3(BJ)": 0.92, "rev-vdW-DF2": 0.81, "RPBE": 1.05, "ωB97M-V on a cluster": 1.11}, {"member": "1, (*O)₂SiF₂, bond to *O (a back bond)", "note": "Its own record lists a doubt.", "r²SCAN+rVV10": 0.59, "CCSD(T) on a cluster": 0.97, "HSE06-D3(BJ)": 0.65, "rev-vdW-DF2": 0.55, "RPBE": 0.79, "ωB97M-V on a cluster": 0.86}], "agreement": {"margin": 0.03, "all methods but CCSD(T) on a cluster and RPBE and ωB97M-V on a cluster": {"on_each_member's_sign": {"agree": 2, "disagree": 0}, "on_each_pair's_order": {"agree": 1, "disagree": 0}}, "all methods": {"on_each_member's_sign": {"agree": 2, "disagree": 0}, "on_each_pair's_order": {"agree": 1, "disagree": 0}}, "HSE06-D3(BJ) against r²SCAN+rVV10": {"on_each_member's_sign": {"agree": 2, "disagree": 0}, "on_each_pair's_order": {"agree": 1, "disagree": 0}, "mean_difference": 0.085, "mean_absolute_difference_as_percent_of_the_mean_size": 12.1, "mean_absolute_difference_in_changes_between_members_as_percent_of_their_mean_size": 22.7}, "rev-vdW-DF2 against r²SCAN+rVV10": {"on_each_member's_sign": {"agree": 2, "disagree": 0}, "on_each_pair's_order": {"agree": 1, "disagree": 0}, "mean_difference": -0.02, "mean_absolute_difference_as_percent_of_the_mean_size": 2.9, "mean_absolute_difference_in_changes_between_members_as_percent_of_their_mean_size": 18.2}, "CCSD(T) on a cluster against r²SCAN+rVV10": {"on_each_member's_sign": {"agree": 2, "disagree": 0}, "on_each_pair's_order": {"agree": 1, "disagree": 0}, "mean_difference": 0.405, "mean_absolute_difference_as_percent_of_the_mean_size": 57.9, "mean_absolute_difference_in_changes_between_members_as_percent_of_their_mean_size": 22.7}, "RPBE against r²SCAN+rVV10": {"on_each_member's_sign": {"agree": 2, "disagree": 0}, "on_each_pair's_order": {"agree": 1, "disagree": 0}, "mean_difference": 0.22, "mean_absolute_difference_as_percent_of_the_mean_size": 31.4, "mean_absolute_difference_in_changes_between_members_as_percent_of_their_mean_size": 18.2}, "ωB97M-V on a cluster against r²SCAN+rVV10": {"on_each_member's_sign": {"agree": 2, "disagree": 0}, "on_each_pair's_order": {"agree": 1, "disagree": 0}, "mean_difference": 0.285, "mean_absolute_difference_as_percent_of_the_mean_size": 40.7, "mean_absolute_difference_in_changes_between_members_as_percent_of_their_mean_size": 13.6}}}, {"quantity": "the largest rise on the whole way from the reactants to the products, any desorption included, in eV", "methods_and_checks": ["Plane-wave PAW DFT on slabs in VASP 6.6.1, with no zero-point terms. A learned potential proposed the structures, r²SCAN+rVV10 converged them, and any other method is a single point on those. Where 17 saddles from the same search were set against experiments, mostly for small molecules on silicon and metals, r²SCAN+rVV10's energy from the gas was off by 0.38 eV on average (70% of their mean size), and too low in 16. Against seven measured activation energies of eliminations from silanes, halodisilanes and germanes in the gas, r²SCAN+rVV10 with zero-point terms was off by 0.18 eV on average (8%), and missed our mark on the changes between like reactions (0.28 eV off, or about 100% of their mean size). On those molecules ωB97M-V (7%) and CCSD(T) (5%) met our marks. These checks, and any counts of repeated searches, are from calculations in our DFT code, another code. The quickest 26 of 28 steps that were searched afresh in both codes had the same sort of outcome, though in one a search found only a part of the path. Their r²SCAN+rVV10 barriers and other energies differed by a mean 0.018 eV (under 2%), and by at most 0.05 eV but for two reaction energies (0.13 and 0.28 eV), whose searches probably found different products. The other 2 weren't compared. RPBE has no dispersion term, so can put a state that dispersion binds, as it does a large adsorbed molecule, far too high. The methods' agreement is therefore also counted without it. A value “on a cluster” is a hybrid's on the slab, corrected to the named method on a cluster that is cut from it, and so isn't independent of that hybrid's."], "members": [{"member": "0, (*O)₃SiF, bond to *O (a back bond)", "note": "Its own record lists a doubt. It counts from an adsorbed form off the path, in which the gas lies 5.6 Å from the nearest of the surface's reacting atoms, and 0.44 eV of it in r²SCAN+rVV10 is only the rise from there to the path's start. It counts from a form of the surface 0.25 eV below the prepared one.", "r²SCAN+rVV10": 0.81, "CCSD(T) on a cluster": 1.24, "HSE06-D3(BJ)": 0.92, "rev-vdW-DF2": 0.81, "RPBE": 1.05, "ωB97M-V on a cluster": 1.11}, {"member": "1, (*O)₂SiF₂, bond to *O (a back bond)", "note": "Its own record lists a doubt.", "r²SCAN+rVV10": 0.59, "CCSD(T) on a cluster": 0.97, "HSE06-D3(BJ)": 0.65, "rev-vdW-DF2": 0.55, "RPBE": 0.79, "ωB97M-V on a cluster": 0.86}], "agreement": {"margin": 0.03, "all methods but CCSD(T) on a cluster and RPBE and ωB97M-V on a cluster": {"on_each_member's_sign": {"agree": 2, "disagree": 0}, "on_each_pair's_order": {"agree": 1, "disagree": 0}}, "all methods": {"on_each_member's_sign": {"agree": 2, "disagree": 0}, "on_each_pair's_order": {"agree": 1, "disagree": 0}}, "HSE06-D3(BJ) against r²SCAN+rVV10": {"on_each_member's_sign": {"agree": 2, "disagree": 0}, "on_each_pair's_order": {"agree": 1, "disagree": 0}, "mean_difference": 0.085, "mean_absolute_difference_as_percent_of_the_mean_size": 12.1, "mean_absolute_difference_in_changes_between_members_as_percent_of_their_mean_size": 22.7}, "rev-vdW-DF2 against r²SCAN+rVV10": {"on_each_member's_sign": {"agree": 2, "disagree": 0}, "on_each_pair's_order": {"agree": 1, "disagree": 0}, "mean_difference": -0.02, "mean_absolute_difference_as_percent_of_the_mean_size": 2.9, "mean_absolute_difference_in_changes_between_members_as_percent_of_their_mean_size": 18.2}, "CCSD(T) on a cluster against r²SCAN+rVV10": {"on_each_member's_sign": {"agree": 2, "disagree": 0}, "on_each_pair's_order": {"agree": 1, "disagree": 0}, "mean_difference": 0.405, "mean_absolute_difference_as_percent_of_the_mean_size": 57.9, "mean_absolute_difference_in_changes_between_members_as_percent_of_their_mean_size": 22.7}, "RPBE against r²SCAN+rVV10": {"on_each_member's_sign": {"agree": 2, "disagree": 0}, "on_each_pair's_order": {"agree": 1, "disagree": 0}, "mean_difference": 0.22, "mean_absolute_difference_as_percent_of_the_mean_size": 31.4, "mean_absolute_difference_in_changes_between_members_as_percent_of_their_mean_size": 18.2}, "ωB97M-V on a cluster against r²SCAN+rVV10": {"on_each_member's_sign": {"agree": 2, "disagree": 0}, "on_each_pair's_order": {"agree": 1, "disagree": 0}, "mean_difference": 0.285, "mean_absolute_difference_as_percent_of_the_mean_size": 40.7, "mean_absolute_difference_in_changes_between_members_as_percent_of_their_mean_size": 13.6}}}, {"quantity": "the saddle's energy from the gas, in eV", "methods_and_checks": ["Plane-wave PAW DFT on slabs in VASP 6.6.1, with no zero-point terms. A learned potential proposed the structures, r²SCAN+rVV10 converged them, and any other method is a single point on those. Where 17 saddles from the same search were set against experiments, mostly for small molecules on silicon and metals, r²SCAN+rVV10's energy from the gas was off by 0.38 eV on average (70% of their mean size), and too low in 16. Against seven measured activation energies of eliminations from silanes, halodisilanes and germanes in the gas, r²SCAN+rVV10 with zero-point terms was off by 0.18 eV on average (8%), and missed our mark on the changes between like reactions (0.28 eV off, or about 100% of their mean size). On those molecules ωB97M-V (7%) and CCSD(T) (5%) met our marks. These checks, and any counts of repeated searches, are from calculations in our DFT code, another code. The quickest 26 of 28 steps that were searched afresh in both codes had the same sort of outcome, though in one a search found only a part of the path. Their r²SCAN+rVV10 barriers and other energies differed by a mean 0.018 eV (under 2%), and by at most 0.05 eV but for two reaction energies (0.13 and 0.28 eV), whose searches probably found different products. The other 2 weren't compared. RPBE has no dispersion term, so can put a state that dispersion binds, as it does a large adsorbed molecule, far too high. The methods' agreement is therefore also counted without it. A value “on a cluster” is a hybrid's on the slab, corrected to the named method on a cluster that is cut from it, and so isn't independent of that hybrid's."], "members": [{"member": "0, (*O)₃SiF, bond to *O (a back bond)", "note": "Its own record lists a doubt. It counts from a form of the surface 0.25 eV below the prepared one.", "r²SCAN+rVV10": 0.32, "CCSD(T) on a cluster": 0.78, "HSE06-D3(BJ)": 0.46, "rev-vdW-DF2": 0.36, "RPBE": 0.91, "ωB97M-V on a cluster": 0.66}, {"member": "1, (*O)₂SiF₂, bond to *O (a back bond)", "note": "Its own record lists a doubt.", "r²SCAN+rVV10": 0.21, "CCSD(T) on a cluster": 0.62, "HSE06-D3(BJ)": 0.29, "rev-vdW-DF2": 0.22, "RPBE": 0.71, "ωB97M-V on a cluster": 0.51}], "agreement": {"margin": 0.03, "all methods but CCSD(T) on a cluster and RPBE and ωB97M-V on a cluster": {"on_each_member's_sign": {"agree": 2, "disagree": 0}, "on_each_pair's_order": {"agree": 1, "disagree": 0}}, "all methods": {"on_each_member's_sign": {"agree": 2, "disagree": 0}, "on_each_pair's_order": {"agree": 1, "disagree": 0}}, "HSE06-D3(BJ) against r²SCAN+rVV10": {"on_each_member's_sign": {"agree": 2, "disagree": 0}, "on_each_pair's_order": {"agree": 1, "disagree": 0}, "mean_difference": 0.11, "mean_absolute_difference_as_percent_of_the_mean_size": 41.5, "mean_absolute_difference_in_changes_between_members_as_percent_of_their_mean_size": 54.5}, "rev-vdW-DF2 against r²SCAN+rVV10": {"on_each_member's_sign": {"agree": 2, "disagree": 0}, "on_each_pair's_order": {"agree": 1, "disagree": 0}, "mean_difference": 0.025, "mean_absolute_difference_as_percent_of_the_mean_size": 9.4, "mean_absolute_difference_in_changes_between_members_as_percent_of_their_mean_size": 27.3}, "CCSD(T) on a cluster against r²SCAN+rVV10": {"on_each_member's_sign": {"agree": 2, "disagree": 0}, "on_each_pair's_order": {"agree": 1, "disagree": 0}, "mean_difference": 0.435, "mean_absolute_difference_as_percent_of_the_mean_size": 164.2, "mean_absolute_difference_in_changes_between_members_as_percent_of_their_mean_size": 45.5}, "RPBE against r²SCAN+rVV10": {"on_each_member's_sign": {"agree": 2, "disagree": 0}, "on_each_pair's_order": {"agree": 1, "disagree": 0}, "mean_difference": 0.545, "mean_absolute_difference_as_percent_of_the_mean_size": 205.7, "mean_absolute_difference_in_changes_between_members_as_percent_of_their_mean_size": 81.8}, "ωB97M-V on a cluster against r²SCAN+rVV10": {"on_each_member's_sign": {"agree": 2, "disagree": 0}, "on_each_pair's_order": {"agree": 1, "disagree": 0}, "mean_difference": 0.32, "mean_absolute_difference_as_percent_of_the_mean_size": 120.8, "mean_absolute_difference_in_changes_between_members_as_percent_of_their_mean_size": 36.4}}}, {"quantity": "the adsorption energy, in eV", "methods_and_checks": ["Plane-wave PAW DFT on slabs in VASP 6.6.1, with no zero-point terms. A learned potential proposed the structures, r²SCAN+rVV10 converged them, and any other method is a single point on those. Where 17 saddles from the same search were set against experiments, mostly for small molecules on silicon and metals, r²SCAN+rVV10's energy from the gas was off by 0.38 eV on average (70% of their mean size), and too low in 16. Against seven measured activation energies of eliminations from silanes, halodisilanes and germanes in the gas, r²SCAN+rVV10 with zero-point terms was off by 0.18 eV on average (8%), and missed our mark on the changes between like reactions (0.28 eV off, or about 100% of their mean size). On those molecules ωB97M-V (7%) and CCSD(T) (5%) met our marks. These checks, and any counts of repeated searches, are from calculations in our DFT code, another code. The quickest 26 of 28 steps that were searched afresh in both codes had the same sort of outcome, though in one a search found only a part of the path. Their r²SCAN+rVV10 barriers and other energies differed by a mean 0.018 eV (under 2%), and by at most 0.05 eV but for two reaction energies (0.13 and 0.28 eV), whose searches probably found different products. The other 2 weren't compared. RPBE has no dispersion term, so can put a state that dispersion binds, as it does a large adsorbed molecule, far too high. The methods' agreement is therefore also counted without it. A value “on a cluster” is a hybrid's on the slab, corrected to the named method on a cluster that is cut from it, and so isn't independent of that hybrid's."], "members": [{"member": "0, (*O)₃SiF, bond to *O (a back bond)", "note": "Its own record lists a doubt. It counts from a form of the surface 0.25 eV below the prepared one.", "r²SCAN+rVV10": -0.5, "CCSD(T) on a cluster": -0.46, "HSE06-D3(BJ)": -0.46, "rev-vdW-DF2": -0.46, "RPBE": -0.15, "ωB97M-V on a cluster": -0.46}, {"member": "1, (*O)₂SiF₂, bond to *O (a back bond)", "note": "Its own record lists a doubt.", "r²SCAN+rVV10": -0.39, "CCSD(T) on a cluster": -0.34, "HSE06-D3(BJ)": -0.35, "rev-vdW-DF2": -0.34, "RPBE": -0.08, "ωB97M-V on a cluster": -0.35}], "agreement": {"margin": 0.03, "all methods but CCSD(T) on a cluster and RPBE and ωB97M-V on a cluster": {"on_each_member's_sign": {"agree": 2, "disagree": 0}, "on_each_pair's_order": {"agree": 1, "disagree": 0}}, "all methods": {"on_each_member's_sign": {"agree": 2, "disagree": 0}, "on_each_pair's_order": {"agree": 1, "disagree": 0}}, "HSE06-D3(BJ) against r²SCAN+rVV10": {"on_each_member's_sign": {"agree": 2, "disagree": 0}, "on_each_pair's_order": {"agree": 1, "disagree": 0}, "mean_difference": 0.04, "mean_absolute_difference_as_percent_of_the_mean_size": 9.0, "mean_absolute_difference_in_changes_between_members_as_percent_of_their_mean_size": 0.0}, "rev-vdW-DF2 against r²SCAN+rVV10": {"on_each_member's_sign": {"agree": 2, "disagree": 0}, "on_each_pair's_order": {"agree": 1, "disagree": 0}, "mean_difference": 0.045, "mean_absolute_difference_as_percent_of_the_mean_size": 10.1, "mean_absolute_difference_in_changes_between_members_as_percent_of_their_mean_size": 9.1}, "CCSD(T) on a cluster against r²SCAN+rVV10": {"on_each_member's_sign": {"agree": 2, "disagree": 0}, "on_each_pair's_order": {"agree": 1, "disagree": 0}, "mean_difference": 0.045, "mean_absolute_difference_as_percent_of_the_mean_size": 10.1, "mean_absolute_difference_in_changes_between_members_as_percent_of_their_mean_size": 9.1}, "RPBE against r²SCAN+rVV10": {"on_each_member's_sign": {"agree": 2, "disagree": 0}, "on_each_pair's_order": {"agree": 1, "disagree": 0}, "mean_difference": 0.33, "mean_absolute_difference_as_percent_of_the_mean_size": 74.2, "mean_absolute_difference_in_changes_between_members_as_percent_of_their_mean_size": 36.4}, "ωB97M-V on a cluster against r²SCAN+rVV10": {"on_each_member's_sign": {"agree": 2, "disagree": 0}, "on_each_pair's_order": {"agree": 1, "disagree": 0}, "mean_difference": 0.04, "mean_absolute_difference_as_percent_of_the_mean_size": 9.0, "mean_absolute_difference_in_changes_between_members_as_percent_of_their_mean_size": 0.0}}}, {"quantity": "the reaction energy, in eV", "methods_and_checks": ["Plane-wave PAW DFT on slabs in VASP 6.6.1, with no zero-point terms. A learned potential proposed the structures, r²SCAN+rVV10 converged them, and any other method is a single point on those. Where 17 saddles from the same search were set against experiments, mostly for small molecules on silicon and metals, r²SCAN+rVV10's energy from the gas was off by 0.38 eV on average (70% of their mean size), and too low in 16. Against seven measured activation energies of eliminations from silanes, halodisilanes and germanes in the gas, r²SCAN+rVV10 with zero-point terms was off by 0.18 eV on average (8%), and missed our mark on the changes between like reactions (0.28 eV off, or about 100% of their mean size). On those molecules ωB97M-V (7%) and CCSD(T) (5%) met our marks. These checks, and any counts of repeated searches, are from calculations in our DFT code, another code. The quickest 26 of 28 steps that were searched afresh in both codes had the same sort of outcome, though in one a search found only a part of the path. Their r²SCAN+rVV10 barriers and other energies differed by a mean 0.018 eV (under 2%), and by at most 0.05 eV but for two reaction energies (0.13 and 0.28 eV), whose searches probably found different products. The other 2 weren't compared. RPBE has no dispersion term, so can put a state that dispersion binds, as it does a large adsorbed molecule, far too high. The methods' agreement is therefore also counted without it. A value “on a cluster” is a hybrid's on the slab, corrected to the named method on a cluster that is cut from it, and so isn't independent of that hybrid's."], "members": [{"member": "0, (*O)₃SiF, bond to *O (a back bond)", "note": "Its own record lists a doubt. It counts from a form of the surface 0.25 eV below the prepared one. It's to the lowest product found, which is at another bond or site than the path. The path's own is -0.47 eV in r²SCAN+rVV10.", "r²SCAN+rVV10": -1.63, "HSE06-D3(BJ)": -1.59, "rev-vdW-DF2": -1.54, "RPBE": -1.05}, {"member": "1, (*O)₂SiF₂, bond to *O (a back bond)", "note": "Its own record lists a doubt. It's to the lowest product found, which is at another bond or site than the path. The path's own is -0.99 eV in r²SCAN+rVV10. r²SCAN+rVV10 chose that product, and in RPBE the record's other one is lower.", "r²SCAN+rVV10": -1.08, "HSE06-D3(BJ)": -1.03, "rev-vdW-DF2": -1.02}]}]}